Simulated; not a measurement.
{"formula": "Y4FeSn", "space_group": "P-1", "property": "Bader charges", "method": {"name": "r²SCAN, with Bader's analysis of the density", "program": "our DFT code", "known_error": "In our tests on over 100 crystals, our DFT code's and VASP's mean charges of an element differed by 0.01 e in the median, and by about 0.3 e at most, in perchlorates, where our DFT code's match a calculation with all the electrons."}, "notes": ["Sites are numbered by element in the order of the structure's list, and are given only where an element's atoms differ by 0.05 e or more.", "A Bader charge is not an oxidation state: in a salt it's usually smaller, and in an alloy it also counts how the atoms share the space.", "Our own script averages the atoms' charges, and gives any maximum of the density on a bond between two like atoms of a non-metal or metalloid to those atoms.", "Electrons between the atoms, as in an electride, count as an atom's unless the density has a maximum there.", "The values leave out spin–orbit coupling.", "The remaining notes are on the crystal's structure and ground state.", "r²SCAN puts the magnetic metals Cr, Fe and Co too low in energy beside many of their compounds, so one that has been made can seem unstable, most of all where that element is among its competing phases.", "r²SCAN can give a metal moments that are too large, or that the real one lacks, and can choose the wrong order."], "caution": "The crystal's structure or ground state is in some doubt; see the notes after the results.", "values": {"mean_charges_e": {"Y": 1.16, "Fe": -2.28, "Sn": -2.34}, "charges_of_unlike_sites_e": {"Y1": 1.16, "Y2": 1.18, "Y3": 1.33, "Y4": 0.96}, "mean_basin_volumes_Å3": {"Y": 21.7, "Fe": 30.5, "Sn": 47.6}}, "structure": {"cell": {"a": 6.127, "b": 7.546, "c": 8.488, "alpha": 111.29, "beta": 105.24, "gamma": 102.8}, "sites": [["Y", "2i", 0.0413, 0.3821, 0.2288], ["Y", "2i", 0.1916, 0.847, 0.2331], ["Y", "2i", 0.3187, 0.3231, 0.6372], ["Y", "2i", 0.3685, 0.1532, 0.9967], ["Fe", "2i", 0.3008, 0.5014, 1], ["Sn", "2i", 0.3048, 0.7947, 0.6002]], "relaxed_in": "r²SCAN", "starting_structure": "a calculated one from the Alexandria database"}, "ground_state": {"method": "r²SCAN", "program": "our DFT code", "energy_above_hull_meV_per_atom": 105, "magnetic_order": "ferromagnetic", "kind_of_order_is_decided_in_this_method": false}, "notes_on_the_results": {"notes": ["The remaining notes are on the crystal's structure and ground state.", "The crystal's relaxation began in space group C2/c with 12 atoms in the primitive cell, and didn't keep that symmetry.", "The magnetic order is undecided, since an order that lay near or below parallel spins in rougher runs has no final run on this structure."]}, "run_times": {"this_property": ["Our DFT code, r²SCAN single point with Bader charges (24 atoms, 144 k-points, spin-polarised): 7.0 min on 16 vCPUs (Intel Xeon)."]}}